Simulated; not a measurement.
{"material": "amorphous SiO₂/largely crystalline HfO₂ with an oxide layer of 50% Eu and 50% La", "family": "dipole layers between amorphous silica and largely crystalline hafnia", "design": {"dopant": "La", "codopant": "Eu", "share": 50}, "added_cations_1e14_per_cm2": {"Eu": 3.63, "La": 3.63}, "method": "Learned potentials made this structure. NEP89 quenched the two films, and PET-MAD relaxed them, and then, with every mass set to 25 u, melted the middle of the stack at 5000 K, held it at 3200 K for 4.5 ps, cooled it to 1400 K in 9 ps and then to 100 K, and relaxed it. r²SCAN in VASP at 420 eV (PAW, Γ point, dipole correction) then relaxed it for up to 12 steps, towards 0.12 eV/Å. Atoms tagged 0 stayed where the potentials put them, and those tagged 2 moved as one body. A threshold shift is the vacuum step of a blank, which is the same stack with a layer of HfO₂, less this stack's. The learned potential is poor for open 4f shells, so it melted Y in place of Eu, and only the DFT relaxation tells the two apart. There Eu is trivalent, with its 4f electrons held in the core, so their levels are left out of the gap. Our DFT code has no PAW file of Eu, Gd or Yb with 4f in the core, so VASP calculated these cells. The undoped ones are our DFT code's.", "check_against_measurements": "This method missed its check: for six elements, differences between mean shifts were 0.32 V off, where 0.25 was allowed and predicting no change gives 0.44. That supports a large change's direction, and not its size. The other quantities are unchecked. No measured shift was compared for Eu.", "limits": "There is no silicon channel, gate metal or fixed charge, and the layer was put at the interface by hand. The potentials have no explicit long-range electrostatics. PET-MAD's energies favour large dipoles more than r²SCAN's do, so it probably exaggerates differences between layers. The slab's free faces can set its gap. The melt's height is fixed by an assumed volume for each oxide, which the added thickness mostly repeats.", "note": "This is one small glass. Its step scatters from glass to glass by 0.6 to 1.2 V, depending on the layer, so only the mean of many is a prediction. A state's shares are of its weight inside VASP's PAW spheres, and another division would give other shares.", "zero_of_the_shifts": "The blank only adds HfO₂ to HfO₂, which should shift nothing, yet its vacuum step lies 0.26 ± 0.05 V from that of the stack with no layer, for an unknown cause. So the zero of these shifts is unsure by about that much, and those from the blank were mostly more negative than the measured ones.", "threshold_shift_of_all_cells_V": {"mean": -0.536, "standard_error": 0.068, "cells": 127, "mean_from_the_stack_with_no_layer": -0.275}, "r2SCAN": {"vacuum_step_hafnia_less_silica_eV": -0.575, "slab_gap_eV": 3.913, "highest_filled_state_shares": {"O": 0.81, "Si": 0.0, "Hf": 0.04, "La": 0.04, "Eu": 0.12}, "lowest_empty_state_shares": {"O": 0.18, "Si": 0.03, "Hf": 0.07, "La": 0.14, "Eu": 0.58}, "threshold_shift_V": -1.051, "largest_force_left_eV_per_angstrom": 0.315, "dopants": {"Eu": {"effective_coordination_number": 5.35, "oxygen_bond_angstrom": 2.297, "share_of_its_oxygens_on_Si": 0.59, "share_of_its_oxygens_on_Hf": 0.41}, "La": {"effective_coordination_number": 5.05, "oxygen_bond_angstrom": 2.43, "share_of_its_oxygens_on_Si": 0.3, "share_of_its_oxygens_on_Hf": 0.7}}, "Si_O_Si_bridges": 42, "oxygens_on_one_Si": 12, "O_O_bonds": 0}, "structure_from_the_learned_potentials": {"cell_angstrom": [10.5, 10.5, 30.0], "elements": "O Si O O O O O O O O O O O Si Si Si O O Si Si O O O O Si Si O Si Si O Si O Si O O O O Si O Si Si O O O Si O O O O O Si O O O O O O O Si O Si O Si O O Si Si Si Si O O O O Hf O O O Hf O O O Hf O O Hf O O Hf Hf O O Hf O O O O Hf O O O O Hf Hf O Hf O Hf Hf O Hf O O O Hf O O Hf O O Hf O O O Hf Hf O Hf O O O O Hf Hf O O Hf O O O O O Hf O O La O Eu Eu La O La O Eu Eu O La O O O O O O O O", "tags": "10011000111011110011001000001110011011000111110101101001111000011100110012112122211122112221111112212122222121121222112122112111221221122111222111111111111111111111", "positions_angstrom": [[3.976, 10.295, 13.112], [8.002, 7.991, 6.313], [7.133, 3.147, 7.684], [7.761, 6.63, 9.791], [2.562, 6.441, 11.191], [8.863, 3.274, 5.776], [6.727, 7.056, 5.926], [1.797, 2.548, 8.763], [0.244, 9.595, 12.182], [6.224, 2.414, 14.808], [4.952, 5.593, 10.282], [3.029, 1.208, 6.849], [2.249, 8.178, 13.28], [5.017, 0.605, 12.192], [1.271, 3.761, 11.606], [5.903, 1.32, 16.077], [7.755, 9.486, 5.652], [6.931, 1.698, 5.427], [5.942, 3.042, 13.326], [3.126, 7.667, 12.022], [6.109, 5.636, 8.059], [7.339, 0.576, 7.788], [0.213, 2.947, 10.674], [2.779, 5.827, 8.665], [5.842, 5.8, 6.472], [6.678, 1.872, 8.554], [9.803, 2.257, 8.232], [6.895, 0.259, 6.229], [4.551, 9.246, 9.873], [5.462, 4.597, 13.616], [4.497, 5.903, 13.96], [10.271, 7.116, 8.444], [10.006, 3.238, 6.914], [7.314, 0.85, 16.661], [0.461, 4.22, 14.72], [5.298, 10.439, 6.231], [4.909, 2.287, 16.923], [7.547, 1.527, 11.594], [10.113, 4.796, 7.359], [2.876, 5.554, 7.065], [8.895, 7.682, 9.103], [7.057, 1.958, 10.108], [7.346, 2.905, 12.485], [4.97, 0.111, 10.647], [9.954, 10.113, 10.9], [1.619, 2.641, 12.819], [8.03, 8.326, 7.898], [2.687, 4.038, 10.781], [1.516, 6.285, 6.48], [6.628, 0.444, 12.443], [1.096, 2.788, 14.385], [4.183, 9.732, 8.397], [8.946, 0.787, 11.436], [0.881, 2.665, 6.264], [4.234, 6.1, 6.342], [9.253, 8.826, 10.193], [5.019, 10.495, 15.735], [3.364, 8.754, 10.856], [3.299, 5.421, 10.168], [3.01, 3.944, 6.872], [10.464, 6.344, 7.02], [6.355, 4.455, 5.657], [4.367, 0.51, 7.435], [2.294, 9.803, 15.5], [0.4, 0.431, 9.827], [6.133, 6.472, 9.464], [2.219, 2.569, 7.183], [7.271, 3.165, 6.071], [0.406, 2.001, 9.393], [5.588, 8.012, 9.648], [9.401, 7.14, 6.014], [5.075, 1.674, 8.337], [4.147, 2.063, 20.93], [9.414, 10.118, 24.145], [3.0, 5.431, 14.342], [5.744, 7.38, 18.759], [5.914, 8.654, 22.751], [9.281, 6.143, 20.428], [2.414, 0.877, 22.565], [2.415, 3.402, 22.753], [7.664, 0.911, 24.52], [5.939, 0.701, 20.41], [9.508, 9.647, 17.182], [9.249, 1.913, 18.852], [7.663, 7.536, 23.041], [4.162, 6.162, 24.512], [4.224, 7.36, 20.948], [4.23, 3.454, 19.258], [2.414, 10.119, 24.146], [4.165, 8.97, 24.572], [9.412, 0.872, 22.562], [4.208, 8.64, 19.316], [2.693, 7.277, 18.839], [9.742, 4.404, 19.476], [4.301, 4.897, 20.627], [7.668, 7.345, 20.876], [7.753, 3.408, 19.318], [4.164, 0.912, 24.516], [2.414, 8.652, 22.754], [0.643, 6.962, 20.819], [5.915, 6.128, 22.56], [2.516, 6.071, 20.437], [4.164, 2.287, 23.046], [9.414, 3.397, 22.756], [5.914, 4.871, 24.142], [7.661, 3.722, 24.571], [4.162, 7.538, 23.043], [0.727, 2.947, 18.944], [7.663, 8.97, 24.568], [2.177, 4.76, 16.169], [2.741, 2.046, 18.908], [0.665, 3.719, 24.571], [5.996, 2.281, 19.218], [5.915, 10.12, 24.145], [9.416, 8.649, 22.753], [0.661, 6.16, 24.521], [9.427, 0.655, 20.476], [9.298, 6.925, 18.455], [9.417, 6.121, 22.56], [2.451, 0.631, 20.396], [2.408, 6.126, 22.562], [4.164, 3.721, 24.571], [0.704, 2.017, 20.85], [9.622, 5.486, 17.037], [0.663, 7.532, 23.046], [0.998, 6.446, 16.297], [5.98, 6.093, 20.365], [8.914, 6.19, 15.375], [0.664, 8.968, 24.573], [7.663, 6.163, 24.512], [2.776, 9.936, 18.559], [2.414, 4.87, 24.144], [7.663, 2.284, 23.046], [6.025, 4.678, 18.766], [5.559, 10.066, 18.715], [0.664, 2.284, 23.045], [5.914, 3.404, 22.751], [2.053, 4.362, 19.627], [3.699, 4.55, 17.4], [0.593, 10.03, 20.139], [5.916, 0.878, 22.564], [9.414, 4.869, 24.145], [0.662, 0.909, 24.517], [4.495, 7.12, 12.825], [0.223, 6.412, 13.891], [7.788, 10.102, 20.056], [4.069, 8.813, 14.803], [2.944, 1.027, 16.872], [5.959, 4.654, 16.507], [8.126, 4.061, 17.287], [0.844, 8.626, 18.092], [0.601, 4.056, 17.249], [1.643, 10.476, 13.469], [9.498, 1.19, 16.585], [7.613, 4.852, 20.694], [7.451, 8.963, 18.021], [5.098, 6.681, 15.258], [0.872, 1.383, 17.538], [0.522, 5.04, 12.178], [7.756, 2.03, 20.972], [4.795, 2.215, 12.499], [2.405, 2.74, 15.378], [0.219, 1.436, 14.61], [4.128, 10.023, 20.813]]}, "structure_after_r2SCAN": {"cell_angstrom": [10.5, 10.5, 30.0], "elements": "O Si O O O O O O O O O O O Si Si Si O O Si Si O O O O Si Si O Si Si O Si O Si O O O O Si O Si Si O O O Si O O O O O Si O O O O O O O Si O Si O Si O O Si Si Si Si O O O O Hf O O O Hf O O O Hf O O Hf O O Hf Hf O O Hf O O O O Hf O O O O Hf Hf O Hf O Hf Hf O Hf O O O Hf O O Hf O O Hf O O O Hf Hf O Hf O O O O Hf Hf O O Hf O O O O O Hf O O La O Eu Eu La O La O Eu Eu O La O O O O O O O O", "tags": "10011000111011110011001000001110011011000111110101101001111000011100110012112122211122112221111112212122222121121222112122112111221221122111222111111111111111111111", "positions_angstrom": [[4.221, 10.439, 13.097], [8.002, 7.991, 6.313], [7.133, 3.147, 7.684], [7.781, 6.631, 9.795], [2.76, 6.455, 11.28], [8.863, 3.274, 5.776], [6.727, 7.056, 5.926], [1.797, 2.548, 8.763], [0.505, 9.563, 12.112], [6.733, 2.686, 14.717], [5.01, 5.604, 10.265], [3.029, 1.208, 6.849], [2.569, 8.157, 13.363], [5.246, 0.729, 12.144], [1.39, 3.729, 11.556], [6.651, 1.53, 15.979], [7.755, 9.486, 5.652], [6.931, 1.698, 5.427], [6.38, 3.18, 13.208], [3.393, 7.694, 12.056], [6.109, 5.636, 8.059], [7.339, 0.576, 7.788], [0.295, 2.849, 10.718], [2.779, 5.827, 8.665], [5.842, 5.8, 6.472], [6.678, 1.872, 8.554], [9.803, 2.257, 8.232], [6.895, 0.259, 6.229], [4.626, 9.296, 9.874], [6.048, 4.779, 13.325], [5.125, 6.058, 13.793], [10.271, 7.116, 8.444], [10.006, 3.238, 6.914], [8.106, 1.024, 16.367], [1.12, 4.329, 14.71], [5.298, 10.439, 6.231], [5.786, 2.452, 17.001], [7.785, 1.503, 11.513], [10.113, 4.796, 7.359], [2.876, 5.554, 7.065], [8.895, 7.682, 9.103], [7.165, 1.92, 10.071], [7.745, 2.906, 12.346], [5.095, 0.168, 10.618], [10.147, 10.042, 10.857], [1.983, 2.69, 12.719], [8.03, 8.326, 7.898], [2.74, 4.051, 10.667], [1.516, 6.285, 6.48], [6.84, 0.456, 12.376], [1.791, 2.923, 14.339], [4.183, 9.732, 8.397], [9.145, 0.72, 11.369], [0.881, 2.665, 6.264], [4.234, 6.1, 6.342], [9.323, 8.802, 10.189], [5.685, 10.764, 15.573], [3.466, 8.814, 10.891], [3.362, 5.446, 10.156], [3.01, 3.944, 6.872], [10.464, 6.344, 7.02], [6.355, 4.455, 5.657], [4.367, 0.51, 7.435], [2.918, 9.808, 15.642], [0.493, 0.369, 9.708], [6.16, 6.493, 9.454], [2.219, 2.569, 7.183], [7.271, 3.165, 6.071], [0.426, 1.962, 9.384], [5.639, 8.043, 9.623], [9.401, 7.14, 6.014], [5.075, 1.674, 8.337], [5.175, 2.334, 20.836], [10.463, 10.397, 24.076], [3.656, 5.57, 14.223], [6.708, 7.586, 18.68], [6.963, 8.934, 22.683], [10.303, 6.426, 20.386], [3.463, 1.156, 22.496], [3.464, 3.682, 22.684], [8.713, 1.19, 24.452], [6.952, 0.957, 20.378], [10.39, 9.979, 17.303], [10.249, 2.219, 18.921], [8.712, 7.815, 22.972], [5.211, 6.441, 24.444], [5.262, 7.609, 20.884], [5.262, 3.658, 19.081], [3.463, 10.399, 24.077], [5.214, 9.249, 24.504], [10.461, 1.151, 22.493], [5.213, 8.906, 19.279], [3.696, 7.563, 18.783], [10.71, 4.755, 19.262], [5.313, 5.146, 20.421], [8.697, 7.627, 20.775], [8.732, 3.653, 19.294], [5.213, 1.191, 24.447], [3.463, 8.932, 22.685], [1.672, 7.209, 20.774], [6.964, 6.408, 22.491], [3.53, 6.335, 20.354], [5.213, 2.566, 22.977], [10.463, 3.677, 22.688], [6.963, 5.15, 24.073], [8.71, 4.001, 24.502], [5.211, 7.817, 22.974], [1.723, 3.189, 18.939], [8.712, 9.249, 24.499], [3.048, 4.918, 16.07], [3.698, 2.334, 18.861], [1.714, 3.998, 24.502], [7.029, 2.526, 19.174], [6.964, 10.4, 24.076], [10.464, 8.928, 22.684], [1.71, 6.439, 24.452], [10.471, 0.912, 20.466], [10.296, 7.203, 18.438], [10.466, 6.4, 22.492], [3.481, 0.896, 20.353], [3.457, 6.405, 22.494], [5.214, 4.0, 24.502], [1.728, 2.301, 20.826], [10.583, 5.6, 17.172], [1.712, 7.812, 22.978], [1.739, 6.53, 16.237], [6.981, 6.329, 20.286], [9.472, 6.221, 15.644], [1.714, 9.248, 24.504], [8.712, 6.442, 24.444], [3.804, 10.217, 18.548], [3.462, 5.149, 24.076], [8.712, 2.564, 22.978], [7.076, 4.927, 18.625], [6.606, 10.288, 18.717], [1.713, 2.563, 22.976], [6.963, 3.683, 22.682], [2.993, 4.675, 19.512], [4.65, 4.79, 17.189], [1.626, 10.317, 20.134], [6.966, 1.157, 22.495], [10.463, 5.148, 24.076], [1.711, 1.188, 24.448], [4.894, 7.29, 12.678], [0.629, 6.404, 13.89], [8.808, 10.395, 20.121], [4.721, 8.969, 14.782], [3.761, 1.268, 16.797], [7.046, 4.959, 16.363], [9.134, 4.008, 17.217], [1.828, 8.968, 17.958], [1.557, 4.138, 17.167], [1.95, 10.406, 13.528], [10.238, 1.618, 16.664], [8.636, 5.139, 20.621], [8.514, 9.092, 18.184], [5.85, 6.832, 15.021], [1.756, 1.556, 17.617], [0.643, 4.997, 12.152], [8.771, 2.325, 20.937], [5.164, 2.348, 12.469], [3.198, 2.944, 15.186], [0.956, 1.575, 14.724], [5.147, 10.284, 20.782]]}, "run_times": ["melt and quench of 2 cells with the learned potential PET-MAD, 64 runs (164 atoms): 2,066 to 4,894 s each on 4 vCPUs (AMD EPYC, Intel Xeon).", "r²SCAN relaxation in VASP, 127 runs (164 atoms): 2,316 to 6,812 s each on 16 vCPUs (AMD EPYC, Intel Xeon).", "HSE06 single point in VASP, 4 runs (164 atoms): 1,960 to 2,099 s each on 16 vCPUs (AMD EPYC)."]}